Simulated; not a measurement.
{"material": "amorphous Al₅₉Ti₂₉Zr₁₂ oxide", "nominal_atomic_percent": {"Al": 21.81, "O": 63.03, "Ti": 10.72, "Zr": 4.44}, "how_its_cells_were_made": "The learned potential PET-MAD-S 1.6 cooled 6 melts of about 101 atoms (starting temperature 3100 to 3500 K) at 67 to 77 K/ps, with its pressure corrected to DFT's, to 45% of their starting temperature, and then to 300 K in a few ps. VASP, in r²SCAN+rVV10 without spin, then relaxed each glass's atoms and volume at 0 K. Springs kept the hot anions from pairing. So fast a quench leaves more disorder than a real glass has, and the composition may really crystallise or unmix.", "cell": "Number 2 of 6. One cell's values scatter about the glass's.", "atoms_in_the_cell": {"Al": 22, "O": 65, "Ti": 11, "Zr": 5}, "structure": {"method": "A learned potential's quench, last relaxed in r²SCAN+rVV10 by our DFT code.", "cubic_cell_side_angstrom": 10.415, "positions_angstrom": {"Al": [[9.04, 4.57, 8.57], [4.57, 4.85, 5.09], [4.85, 10.28, 6.55], [3.02, 1.18, 8.66], [4.28, 1.57, 0.74], [2.85, 9.69, 4.87], [3.41, 7.03, 2.78], [8.06, 1.47, 2.12], [8.6, 10.35, 9.62], [6.63, 0.29, 4.24], [6.07, 1.83, 8.68], [0.85, 9.93, 8.86], [5.29, 2.79, 3.07], [6.8, 3.8, 0.51], [7.62, 6.19, 6.05], [0.7, 3.72, 0.48], [0.95, 6.83, 9.37], [6.64, 3.12, 5.78], [5.29, 8.01, 4.3], [1.99, 1.6, 6.28], [3.53, 5.59, 10.29], [0.85, 7.56, 2.24]], "O": [[4.7, 0.81, 8.12], [0.03, 3.49, 9.15], [2.79, 2.75, 7.5], [10.28, 4.34, 4.07], [3.0, 2.04, 10.14], [4.98, 6.79, 7.78], [3.43, 0.84, 5.61], [6.78, 1.23, 5.77], [6.35, 9.36, 7.24], [7.19, 5.65, 0.78], [7.38, 6.52, 7.84], [10.38, 8.77, 3.23], [5.2, 3.24, 4.72], [1.81, 6.33, 3.12], [8.67, 4.5, 6.82], [10.24, 0.06, 10.11], [6.18, 5.05, 6.04], [1.46, 7.15, 5.84], [9.81, 4.75, 1.09], [6.01, 3.14, 7.48], [0.76, 4.04, 6.49], [3.32, 5.47, 6.12], [2.54, 8.26, 1.67], [9.19, 6.9, 5.49], [9.66, 6.45, 2.65], [3.86, 2.08, 2.39], [0.37, 7.4, 0.54], [9.32, 1.74, 6.53], [7.48, 4.13, 9.27], [9.42, 1.14, 3.15], [8.04, 3.37, 4.62], [2.87, 7.14, 9.6], [3.5, 8.25, 4.09], [7.47, 5.7, 3.4], [4.14, 6.11, 1.41], [7.62, 1.0, 8.52], [1.14, 9.74, 5.5], [1.61, 5.77, 8.06], [8.89, 9.64, 5.27], [0.99, 8.23, 8.21], [2.6, 9.88, 9.55], [6.49, 1.53, 3.01], [9.41, 9.67, 7.81], [2.03, 4.66, 10.24], [5.65, 7.85, 2.49], [4.73, 6.1, 3.86], [5.32, 9.75, 4.82], [0.92, 1.99, 4.9], [4.68, 10.25, 0.94], [2.77, 3.89, 4.13], [5.27, 8.19, 10.05], [1.14, 2.79, 1.9], [3.58, 8.97, 6.61], [4.85, 4.81, 9.43], [1.52, 0.72, 7.75], [8.08, 3.18, 1.68], [5.66, 4.08, 1.97], [5.79, 2.31, 10.39], [7.75, 0.43, 0.74], [8.14, 7.87, 1.53], [1.97, 0.32, 3.35], [6.81, 7.52, 5.07], [7.63, 8.81, 9.63], [9.64, 6.11, 9.26], [7.39, 9.62, 3.1]], "Ti": [[5.98, 5.94, 2.17], [3.53, 8.82, 0.23], [2.14, 2.34, 3.26], [9.62, 3.28, 5.59], [9.08, 6.49, 0.68], [8.26, 0.33, 6.78], [8.89, 4.59, 2.88], [0.22, 0.1, 3.93], [6.04, 4.99, 8.11], [1.59, 3.98, 8.17], [6.35, 8.04, 8.43]], "Zr": [[1.54, 5.34, 4.91], [10.31, 8.38, 6.36], [6.6, 9.18, 1.05], [8.4, 7.9, 3.66], [3.04, 7.19, 7.32]]}}, "density": {"method": "The volume that VASP's r²SCAN+rVV10 gave after the learned potential's quench.", "known_error": "It was 4% from the measured density (root mean square) in 45 oxide glasses and dense films.", "g_per_cm3": 3.85}, "thermal_conductivity": {"method": "Calculated by the harmonic theory of Allen and Feldman, in r²SCAN+rVV10 without spin, by our plane-wave PAW DFT code. That relaxed the cell's atoms again at its volume, to 0.003 eV/Å, and found its force constants by perturbation theory, at 500 eV and Γ. They were interpolated to 4×4×4 wavevectors, with the long-ranged forces of the Born charges. A mode's diffusivity sums its couplings to the others by the heat flux, and we gave that sum's delta function a Gaussian's standard deviation of 1.3 meV, which is four spacings of the lower half of the modes. The modes have Bose–Einstein statistics, and the structure is frozen at every temperature. Anharmonicity, the long free paths of sound waves, any electrons' heat and a film's interfaces are left out.", "known_error": "It usually reads low, and it failed its check on films. For about 55 bulk oxide glasses at room temperature, it gave a median 0.8 of the measured value, and 0.65 to 1.1 for eight in ten. About a quarter of those were measured as diffusivities, which we multiplied by our own heat capacities. For 19 oxide and nitride films the median was 0.8 too, but that range was 0.5 to 1.6, and it predicted the changes between one laboratory's films no better than assuming none. In–Zn and In–Ga–Zn oxides read 0.45 to 0.75, and no oxide of Hf or Zr could be checked. Other temperatures are nearly unchecked, and the cold values can be much lower still, as Si₃N₄'s was at 100 K.", "cautions": ["Some of these results are doubtful; see the notes after them."], "at_300_k_w_per_m_k": 1.35, "along_x_y_and_z_at_300_k_w_per_m_k": [1.4, 1.34, 1.31], "by_temperature_w_per_m_k": {"100 K": 0.559, "150 K": 0.85, "200 K": 1.07, "250 K": 1.23, "300 K": 1.35, "400 K": 1.5, "500 K": 1.59, "600 K": 1.65}, "notes_on_the_results": {"cautions": ["In this cell, some interpolated modes away from Γ are imaginary, and are left out."]}}, "dielectric_response": {"method": "Perturbation theory in r²SCAN+rVV10 by our DFT code, on a shifted 2×2×2 mesh, with the ions' part from the harmonic modes at Γ. One soft mode can dominate that part in a cell.", "known_error": "These weren't themselves checked against measurements. In 356 oxide cells both constants were a median 2% above those of a method in VASP, whose static constant erred by about 25% against measured oxides. That one was 1.6 to 1.8 times too high for five of nine films with much La or Zr, and only 0.4 to 0.6 of the four highest measured constants, those of Nb₂O₅, SrTa₂O₆, LaLuO₃ and a bismuth borate.", "electronic_dielectric_constant": 3.93, "static_dielectric_constant": 19.8, "mean_born_charges_e": {"Al": 3.06, "O": -2.18, "Ti": 4.52, "Zr": 4.89}}, "run_times": ["r²SCAN+rVV10 relaxation, perturbation theory with a field and Allen–Feldman sums in our DFT code (103 atoms): 429 s on 16 vCPUs (AMD EPYC)."]}